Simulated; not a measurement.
{"formula": "Rb3CaPb2F9", "space_group": "P-3m1", "property": "spin–orbit splittings at the band edges", "method": {"name": "r²SCAN with spin–orbit coupling", "program": "dft", "known_error": "In our tests on 11 semiconductors with no atom heavier than tellurium, r²SCAN's split-off energies were typically 5% under the measured ones (in Carrier and Wei, arXiv:cond-mat/0403409), while its gaps are usually too narrow, and its spin splittings have had only one test against measurement (Sakano et al., arXiv:1205.3005)."}, "notes": ["The bands, and so the gap, were made self-consistent with spin–orbit coupling, with no atom moved.", "The crystal has an inversion, which with time reversal keeps every level twofold, so no band's spins are split.", "The remaining notes are on the crystal's structure and ground state.", "Without spin–orbit coupling, the gap in r²SCAN of a halide of Tl or Pb is typically about 10% too narrow.", "With spin–orbit coupling a gap in r²SCAN is usually too narrow, so it needn't be nearer the real one than the gap without."], "structure": {"cell": {"a": 6.623, "c": 8.091}, "sites": [["Rb", "1a", 0, 0, 0], ["Rb", "2d", "1/3", "2/3", 0.3302], ["Ca", "1b", 0, 0, 0.5], ["Pb", "2d", "1/3", "2/3", 0.8217], ["F", "3e", 0.5, 0, 0], ["F", "6i", 0.158, 0.842, 0.6589]], "relaxed_in": "r²SCAN", "starting_structure": "a calculated one from the Alexandria database"}, "values": {"r²SCAN_gap_without_the_coupling_eV": 4.55, "r²SCAN_gap_with_the_coupling_eV": 3.72, "valence_top_at": "Γ", "conduction_bottom_at": "Γ", "valence_spin_splitting_meV": 0, "valence_spin_splitting_coefficient_α_eV_Å": 0, "conduction_spin_splitting_meV": 0, "conduction_spin_splitting_coefficient_α_eV_Å": 0}, "ground_state": {"method": "r²SCAN", "program": "dft", "energy_above_hull_meV_per_atom": 48, "magnetic_order": "none"}, "notes_on_the_results": {"notes": ["Without the coupling, the conduction edge at Γ has three levels within 397 meV. With it, the second pair of levels there lies 1.17 eV higher than the first, and the third 1.59 eV higher. The closest fit to one threefold level has a split-off energy of 1.34 eV. That doesn't count as a value, since levels so far apart may be unrelated, and fit by chance.", "Without the coupling, the valence edge isn't a threefold level that lies clear of the other bands, so it gets no split-off energy."]}, "run_times": {"this_property": ["r²SCAN+SOC single point with band energies (15 atoms, 36 k-points, with a search for the band edges over many further k-points): 15 s on 16 vCPUs (Intel Xeon)."]}}